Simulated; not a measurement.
{"formula": "C2P4O4S4F4", "space_group": "P2/c", "property": "effective masses", "method": {"name": "r²SCAN+rVV10 without spin–orbit coupling or phonons, as the bare bands' conductivity masses, averaged over each edge's carriers at 300 K", "program": "The DFT code and BoltzTraP2 26.3.1", "known_error": "We have no test on crystals of molecules, whose masses depend strongly on the functional, and whose real carriers often hop as small polarons."}, "notes": ["A carrier's mass is the harmonic mean over directions.", "The distance to the next band is the least at one k-point, among the states within 0.1 eV of the edge.", "A density-of-states mass gives the effective density of states at 300 K, and can lie under the conductivity mass where a band isn't parabolic.", "Coordinates of k are in the reciprocal axes of the conventional cell.", "The remaining notes are on the crystal's structure and ground state.", "In a crystal of molecules, the gap in r²SCAN+rVV10 was typically 35 to 45% narrower than by G₀W₀ in our tests."], "values": {"electron_mass_mₑ": 2.8, "electron_masses_by_direction_mₑ": {"along b": 1.6, "at 16° from c": 3.4, "at 16° from the normal to the bc plane": 5.2}, "electron_density_of_states_mass_mₑ": 2.2, "effective_density_of_conduction_states_at_300_K_per_cm3": 8.1e+19, "conduction_bottom_at": "Γ", "distance_to_the_next_conduction_band_eV": 0.0, "hole_mass_mₑ": 1.9, "hole_masses_by_direction_mₑ": {"at 3° from the normal to the bc plane": 1.5, "along b": 1.8, "at 3° from c": 3.0}, "hole_density_of_states_mass_mₑ": 1.8, "effective_density_of_valence_states_at_300_K_per_cm3": 6.3e+19, "valence_top_at": "zone-boundary point k = (0, 0.5, 0)", "distance_to_the_next_valence_band_eV": 0.01}, "structure": {"cell": {"a": 8.189, "b": 6.322, "c": 13.625, "beta": 114.84}, "sites": [["C", "4g", 0.2693, 0.2384, 0.3206], ["P", "4g", 0.1279, 0.4138, 0.365], ["P", "4g", 0.1324, 0.0643, 0.2029], ["O", "2e", 0, 0.5192, 0.25], ["O", "2e", 0, 0.9586, 0.25], ["O", "4g", 0.0038, 0.2394, 0.1191], ["S", "4g", 0.2455, 0.398, 0.9794], ["S", "4g", 0.2545, 0.1215, 0.6497], ["F", "4g", 0.3726, 0.1139, 0.4045], ["F", "4g", 0.3767, 0.3621, 0.2919]], "relaxed_in": "r²SCAN+rVV10", "starting_structure": "a measured one from the Crystallography Open Database"}, "ground_state": {"method": "r²SCAN+rVV10", "program": "dft", "energy_above_hull_meV_per_atom": 358, "magnetic_order": "none"}, "run_times": {"this_property": ["r²SCAN+rVV10 single point with band energies, 5 runs (36 atoms, 18 k-points): from 14 s (bands at 28 k-points) to 1.8 min (bands at 320 k-points) on 16 vCPUs, summing to 4.6 min.", "BoltzTraP2, band interpolation and Boltzmann transport (36 atoms, 10 bands, 429 irreducible k-points): 4 s on 4 vCPUs (AMD EPYC).", "Together these used 74 vCPU-minutes."]}}